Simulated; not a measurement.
{"formula": "Ca3V2Si4O14", "space_group": "C2/c", "property": "Bader charges", "method": {"name": "r²SCAN+U (U = 1 eV on V), with Bader's analysis of the density", "program": "our DFT code", "known_error": "In our tests on over 100 crystals, our DFT code's and VASP's mean charges of an element differed by 0.01 e in the median, and by about 0.3 e at most, in perchlorates, where our DFT code's match a calculation with all the electrons."}, "notes": ["Sites are numbered by element in the order of the structure's list, and are given only where an element's atoms differ by 0.05 e or more.", "A Bader charge is not an oxidation state: in a salt it's usually smaller, and in an alloy it also counts how the atoms share the space.", "Our own script averages the atoms' charges, and gives any maximum of the density on a bond between two like atoms of a non-metal or metalloid to those atoms.", "The remaining notes are on the crystal's structure and ground state.", "In our tests on oxides, the gap in r²SCAN with a U missed measured ones by 0.5 eV on average, and was about as often too wide as too narrow.", "r²SCAN+U can choose the wrong magnetic order, or give one to a crystal that really has none."], "structure": {"cell": {"a": 17.017, "b": 7.638, "c": 10.045, "beta": 124.01}, "sites": [["Ca", "4e", 0, 0.3463, 0.25], ["Ca", "8f", 0.2016, 0.0323, 0.4641], ["V", "4a", 0, 0, 0], ["V", "4e", 0, 0.8009, 0.25], ["Si", "8f", 0.1265, 0.3398, 0.6476], ["Si", "8f", 0.1746, 0.2915, 0.1516], ["O", "8f", 0.0547, 0.4056, 0.6913], ["O", "8f", 0.0724, 0.0291, 0.7266], ["O", "8f", 0.0846, 0.2014, 0.5003], ["O", "8f", 0.098, 0.1695, 0.0047], ["O", "8f", 0.1652, 0.4958, 0.0889], ["O", "8f", 0.1815, 0.2888, 0.3168], ["O", "8f", 0.2235, 0.2734, 0.8192]], "relaxed_in": "r²SCAN+U (U = 1 eV on V)", "starting_structure": "a calculated one from the Materials Project"}, "values": {"mean_charges_e": {"Ca": 1.65, "V": 1.95, "Si": 3.31, "O": -1.58}, "charges_of_unlike_sites_e": {"O1": -1.59, "O2": -1.29, "O3": -1.59, "O4": -1.57, "O5": -1.7, "O6": -1.63, "O7": -1.7}, "mean_basin_volumes_Å3": {"Ca": 12.3, "V": 8.1, "Si": 2.8, "O": 14.7}}, "ground_state": {"method": "r²SCAN+U", "program": "our DFT code", "energy_above_hull_meV_per_atom": 44, "magnetic_order": "ferrimagnetic"}, "notes_on_the_results": {"notes": ["The remaining notes are on the crystal's structure and ground state.", "Its opposed V moments are equal, as in an antiferromagnet, and it counts as ferrimagnetic only because no symmetry relates their sites.", "Against the structure on which the magnetic orders were first compared, the lowest one's relaxation shifts atoms by up to 0.05 Å."]}, "run_times": {"this_property": ["Our DFT code, r²SCAN+U single point with Bader charges (46 atoms, 128 k-points, spin-polarised): 2.7 min on 16 vCPUs (AMD EPYC)."]}}